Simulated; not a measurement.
{"formula": "FeGe", "space_group": "P2_13", "property": "sound speeds, the Debye temperature, and rough estimates of the thermal conductivity", "method": {"name": "Christoffel's equation for sound, starting from the crystal as relaxed in PBEsol", "program": "dft", "run_in": "PBEsol", "by_quantity": ["Debye temperature, longitudinal speed of sound, transverse speed of sound: PBEsol, from the elastic constants"], "in_general": "The elastic constants, from strained cells in the ground state's own method, give the speeds and the Debye temperature. Cahill's model gives the conductivity of a glass, and Slack's formula a rough one for the crystal, with no scattering calculated and the anharmonicity guessed from Poisson's ratio. In our test on 51 measured crystals, with r²SCAN's elastic constants, Slack's was typically off by a factor of 2.6, either way. The ground state's own program gives the stresses. Our own scripts fit the elastic constants to them, and apply the published formulas."}, "values": {"longitudinal_sound_speed_of_a_polycrystal_in_km/s": 6.0, "shear_sound_speed_of_a_polycrystal_in_km/s": 3.3, "Debye_mean_of_the_sound_speeds_in_km/s": 3.68, "highest_sound_speed_in_any_direction_in_km/s": 6.14, "lowest_sound_speed_in_any_direction_in_km/s": 3.04, "acoustic_impedance_of_a_polycrystal_in_MRayl": 52.7, "Debye_temperature_from_the_elastic_constants_in_K": 476, "least_lattice_thermal_conductivity_at_300_K_by_Cahill's_model_in_W/(m_K)": 1.13, "lattice_thermal_conductivity_at_300_K_by_Slack's_formula_in_W/(m_K)": null}, "structure": {"cell": {"a": 4.596}, "sites": [["Fe", "4a", 0.1137, 0.1137, 0.1137], ["Ge", "4a", 0.408, 0.408, 0.408]], "relaxed_in": "PBEsol", "starting_structure": "a measured one from the Crystallography Open Database"}, "notes_on_the_results": {"notes": ["Sound, from the elastic constants by the DFT code's PBEsol: in a polycrystal 6.00 km/s lengthwise and 3.30 in shear, from a bulk modulus of 188 GPa, a shear modulus of 95.9 GPa and a density of 8.79 g/cm³. Its acoustic impedance is 52.7 MRayl.", "The three waves' speeds in km/s are 5.81, 3.49 and 3.49 along a. Over all directions they range from 3.04 to 6.14.", "Debye temperature: 476 K, from a mean speed of 3.68 km/s, which is over the single crystal's directions and weights the slowest waves most.", "Cahill's model gives 1.13 W/(m K) at 300 K for the conductivity that its lattice would have as a glass, which is roughly the least that it could have.", "In PBEsol it is a metal, whose electrons carry and scatter heat, so Slack's estimate is left out."]}, "run_times": {"this_calculation": ["PBEsol relaxation in a fixed cell for the elastic constants, 3 runs (8 atoms, 15×15×15 k-mesh, spin-polarised): from 28 s (3 steps) to 5.1 min (4 steps) on 16 vCPUs (AMD EPYC), summing to 9.6 min."]}}